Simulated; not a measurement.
{"formula": "Dy2Zn(SO4)2(TeO3)2", "space_group": "P-1", "property": "infrared spectrum", "method": {"name": "r²SCAN, from the harmonic vibrations at Γ and the Born charges", "program": "our DFT code", "known_error": "In our tests of r²SCAN on 200 measured infrared and Raman lines of 41 crystals, half of the frequencies were within 1.6% and nine in ten within 7%, soft ones worst, but no intensity was compared with a measurement; none of those tests used our PAW files with 4f in the core."}, "notes": ["By symmetry, the optical modes are 30Ag, seen in Raman spectra alone; and 30Au, seen in infrared spectra alone.", "Only a few kinds of bond are examined in naming a mode's motion, so it may also stretch others.", "The lines are at their harmonic, transverse frequencies. Stability away from Γ wasn't calculated. Intensities are areas, averaged over directions and for a mole of the formula as it's written. A relative one has the largest as 100, and is null where symmetry forbids the line. Only the main shares of the kinetic energy are given.", "The values leave out spin–orbit coupling.", "The remaining notes are on the crystal's structure and ground state.", "Dy is calculated as trivalent, with its 4f electrons held in the core, so their moment and levels are left out. Its PAW file is pslibrary's, regenerated with an added f projector that was set by agreement with VASP.", "The gap in r²SCAN is usually too narrow, but the 4f levels that are left out, above all Pr's and Tb's, can really lie inside a wide gap, and make the real one narrower still.", "The ground state's values with spin–orbit coupling are our DFT code's without it, plus the changes that VASP finds in r²SCAN, since our DFT code can't add it with our PAW files that hold 4f electrons in the core."], "caution": "Some of these results are doubtful; see the notes after them.", "values": {"infrared_active_lines": 30, "strongest_line_cm-1": 1165, "its_intensity_km_per_mol": 2311, "total_intensity_km_per_mol": 14280, "highest_polar_longitudinal_frequency_cm-1": 1229, "lines": [{"frequency_cm-1": 68, "symmetry": "Ag", "relative_intensity": null, "raman_active": true, "kinetic_energy": "O 48%, Dy 35%"}, {"frequency_cm-1": 88, "symmetry": "Ag", "relative_intensity": null, "raman_active": true, "kinetic_energy": "Te 41%, Dy 41%, O 15%"}, {"frequency_cm-1": 95, "symmetry": "Au", "relative_intensity": 0, "raman_active": false, "kinetic_energy": "O 50%, Te 17%"}, {"frequency_cm-1": 100, "symmetry": "Ag", "relative_intensity": null, "raman_active": true, "kinetic_energy": "Te 62%, Dy 20%, O 18%"}, {"frequency_cm-1": 101, "symmetry": "Au", "relative_intensity": 0, "raman_active": false, "kinetic_energy": "Dy 36%, Te 31%, O 16%"}, {"frequency_cm-1": 117, "symmetry": "Ag", "relative_intensity": null, "raman_active": true, "kinetic_energy": "O 60%, Dy 30%"}, {"frequency_cm-1": 121, "symmetry": "Au", "relative_intensity": 2, "raman_active": false, "kinetic_energy": "O 45%, Zn 21%, Te 17%"}, {"frequency_cm-1": 131, "symmetry": "Au", "relative_intensity": 4, "raman_active": false, "kinetic_energy": "Dy 34%, Zn 28%, O 20%"}, {"frequency_cm-1": 135, "symmetry": "Ag", "relative_intensity": null, "raman_active": true, "kinetic_energy": "Dy 57%, Te 24%, O 16%"}, {"frequency_cm-1": 142, "symmetry": "Ag", "relative_intensity": null, "raman_active": true, "kinetic_energy": "O 64%, Te 16%"}, {"frequency_cm-1": 147, "symmetry": "Au", "relative_intensity": 7, "raman_active": false, "kinetic_energy": "O 41%, Zn 25%, Te 20%"}, {"frequency_cm-1": 155, "symmetry": "Ag", "relative_intensity": null, "raman_active": true, "kinetic_energy": "O 62%, Te 21%"}, {"frequency_cm-1": 165, "symmetry": "Au", "relative_intensity": 13, "raman_active": false, "kinetic_energy": "O 62%, Dy 18%"}, {"frequency_cm-1": 167, "symmetry": "Ag", "relative_intensity": null, "raman_active": true, "kinetic_energy": "O 43%, Dy 33%"}, {"frequency_cm-1": 170, "symmetry": "Ag", "relative_intensity": null, "raman_active": true, "kinetic_energy": "O 32%, Dy 31%, Te 30%"}, {"frequency_cm-1": 171, "symmetry": "Au", "relative_intensity": 7, "raman_active": false, "kinetic_energy": "O 51%, Zn 33%"}, {"frequency_cm-1": 179, "symmetry": "Au", "relative_intensity": 6, "raman_active": false, "kinetic_energy": "O 45%, Zn 22%"}, {"frequency_cm-1": 188, "symmetry": "Ag", "relative_intensity": null, "raman_active": true, "kinetic_energy": "O 55%, Dy 20%"}, {"frequency_cm-1": 193, "symmetry": "Au", "relative_intensity": 13, "raman_active": false, "kinetic_energy": "O 64%, Dy 18%"}, {"frequency_cm-1": 195, "symmetry": "Au", "relative_intensity": 9, "raman_active": false, "kinetic_energy": "O 35%, Zn 31%, Te 27%"}, {"frequency_cm-1": 196, "symmetry": "Ag", "relative_intensity": null, "raman_active": true, "kinetic_energy": "O 72%, S 21%", "motion": "shifts SO₄ groups"}, {"frequency_cm-1": 208, "symmetry": "Au", "relative_intensity": 13, "raman_active": false, "kinetic_energy": "O 54%"}, {"frequency_cm-1": 217, "symmetry": "Ag", "relative_intensity": null, "raman_active": true, "kinetic_energy": "O 95%"}, {"frequency_cm-1": 222, "symmetry": "Ag", "relative_intensity": null, "raman_active": true, "kinetic_energy": "O 87%", "motion": "turns SO₄ groups"}, {"frequency_cm-1": 228, "symmetry": "Au", "relative_intensity": 13, "raman_active": false, "kinetic_energy": "O 71%"}, {"frequency_cm-1": 247, "symmetry": "Au", "relative_intensity": 9, "raman_active": false, "kinetic_energy": "O 71%, Zn 16%"}, {"frequency_cm-1": 253, "symmetry": "Au", "relative_intensity": 7, "raman_active": false, "kinetic_energy": "O 85%"}, {"frequency_cm-1": 265, "symmetry": "Ag", "relative_intensity": null, "raman_active": true, "kinetic_energy": "O 82%"}, {"frequency_cm-1": 289, "symmetry": "Au", "relative_intensity": 20, "raman_active": false, "kinetic_energy": "O 73%"}, {"frequency_cm-1": 315, "symmetry": "Ag", "relative_intensity": null, "raman_active": true, "kinetic_energy": "O 95%"}, {"frequency_cm-1": 363, "symmetry": "Ag", "relative_intensity": null, "raman_active": true, "kinetic_energy": "O 92%"}, {"frequency_cm-1": 365, "symmetry": "Au", "relative_intensity": 6, "raman_active": false, "kinetic_energy": "O 96%"}, {"frequency_cm-1": 409, "symmetry": "Au", "relative_intensity": 5, "raman_active": false, "kinetic_energy": "O 95%"}, {"frequency_cm-1": 418, "symmetry": "Ag", "relative_intensity": null, "raman_active": true, "kinetic_energy": "O 96%"}, {"frequency_cm-1": 426, "symmetry": "Au", "relative_intensity": 9, "raman_active": false, "kinetic_energy": "O 94%"}, {"frequency_cm-1": 433, "symmetry": "Ag", "relative_intensity": null, "raman_active": true, "kinetic_energy": "O 99%", "motion": "bends SO₄ groups"}, {"frequency_cm-1": 459, "symmetry": "Ag", "relative_intensity": null, "raman_active": true, "kinetic_energy": "O 94%"}, {"frequency_cm-1": 476, "symmetry": "Au", "relative_intensity": 30, "raman_active": false, "kinetic_energy": "O 85%"}, {"frequency_cm-1": 484, "symmetry": "Au", "relative_intensity": 2, "raman_active": false, "kinetic_energy": "O 99%", "motion": "bends SO₄ groups"}, {"frequency_cm-1": 485, "symmetry": "Ag", "relative_intensity": null, "raman_active": true, "kinetic_energy": "O 99%", "motion": "bends SO₄ groups"}, {"frequency_cm-1": 585, "symmetry": "Au", "relative_intensity": 8, "raman_active": false, "kinetic_energy": "O 76%, S 24%", "motion": "bends SO₄ groups"}, {"frequency_cm-1": 594, "symmetry": "Ag", "relative_intensity": null, "raman_active": true, "kinetic_energy": "O 76%, S 24%", "motion": "bends SO₄ groups"}, {"frequency_cm-1": 597, "symmetry": "Au", "relative_intensity": 13, "raman_active": false, "kinetic_energy": "O 77%, S 22%", "motion": "bends SO₄ groups"}, {"frequency_cm-1": 601, "symmetry": "Ag", "relative_intensity": null, "raman_active": true, "kinetic_energy": "O 79%, S 21%", "motion": "bends SO₄ groups"}, {"frequency_cm-1": 632, "symmetry": "Au", "relative_intensity": 68, "raman_active": false, "kinetic_energy": "O 90%", "motion": "stretches Te–O"}, {"frequency_cm-1": 646, "symmetry": "Ag", "relative_intensity": null, "raman_active": true, "kinetic_energy": "O 90%", "motion": "stretches Te–O"}, {"frequency_cm-1": 659, "symmetry": "Au", "relative_intensity": 17, "raman_active": false, "kinetic_energy": "O 76%, S 22%", "motion": "bends SO₄ groups"}, {"frequency_cm-1": 659, "symmetry": "Ag", "relative_intensity": null, "raman_active": true, "kinetic_energy": "O 77%, S 23%", "motion": "bends SO₄ groups"}, {"frequency_cm-1": 701, "symmetry": "Au", "relative_intensity": 51, "raman_active": false, "kinetic_energy": "O 91%", "motion": "stretches Te–O"}, {"frequency_cm-1": 713, "symmetry": "Ag", "relative_intensity": null, "raman_active": true, "kinetic_energy": "O 91%", "motion": "stretches Te–O"}, {"frequency_cm-1": 769, "symmetry": "Au", "relative_intensity": 24, "raman_active": false, "kinetic_energy": "O 94%", "motion": "stretches Te–O"}, {"frequency_cm-1": 782, "symmetry": "Ag", "relative_intensity": null, "raman_active": true, "kinetic_energy": "O 94%", "motion": "stretches Te–O"}, {"frequency_cm-1": 996, "symmetry": "Au", "relative_intensity": 16, "raman_active": false, "kinetic_energy": "O 93%", "motion": "stretches S–O"}, {"frequency_cm-1": 1010, "symmetry": "Ag", "relative_intensity": null, "raman_active": true, "kinetic_energy": "O 98%", "motion": "stretches S–O symmetrically"}, {"frequency_cm-1": 1062, "symmetry": "Au", "relative_intensity": 53, "raman_active": false, "kinetic_energy": "O 65%, S 35%", "motion": "stretches S–O antisymmetrically"}, {"frequency_cm-1": 1093, "symmetry": "Ag", "relative_intensity": null, "raman_active": true, "kinetic_energy": "O 60%, S 40%", "motion": "stretches S–O antisymmetrically"}, {"frequency_cm-1": 1132, "symmetry": "Au", "relative_intensity": 90, "raman_active": false, "kinetic_energy": "O 57%, S 43%", "motion": "stretches S–O antisymmetrically"}, {"frequency_cm-1": 1136, "symmetry": "Ag", "relative_intensity": null, "raman_active": true, "kinetic_energy": "O 57%, S 43%", "motion": "stretches S–O antisymmetrically"}, {"frequency_cm-1": 1154, "symmetry": "Ag", "relative_intensity": null, "raman_active": true, "kinetic_energy": "O 56%, S 44%", "motion": "stretches S–O antisymmetrically"}, {"frequency_cm-1": 1165, "symmetry": "Au", "relative_intensity": 100, "raman_active": false, "kinetic_energy": "O 55%, S 45%", "motion": "stretches S–O antisymmetrically"}]}, "structure": {"cell": {"a": 5.246, "b": 7.798, "c": 8.077, "alpha": 64.27, "beta": 73.23, "gamma": 85.52}, "sites": [["Dy", "2i", 0.0782, 0.2515, 0.5175], ["Zn", "1a", 0, 0, 0], ["Te", "2i", 0.4843, 0.7264, 0.1616], ["S", "2i", 0.2394, 0.7534, 0.7491], ["O", "2i", 0.1079, 0.5911, 0.7524], ["O", "2i", 0.1323, 0.7705, 0.9302], ["O", "2i", 0.1784, 0.924, 0.587], ["O", "2i", 0.2491, 0.5601, 0.395], ["O", "2i", 0.2489, 0.9231, 0.1676], ["O", "2i", 0.2789, 0.1937, 0.7473], ["O", "2i", 0.4708, 0.2675, 0.2861]], "relaxed_in": "r²SCAN", "starting_structure": "a calculated one from the Materials Project"}, "ground_state": {"method": "r²SCAN", "program": "our DFT code", "energy_above_hull_meV_per_atom": 0, "magnetic_order_without_4f_moments": "none"}, "notes_on_the_results": {"notes": ["The second strongest line, at 1132 cm⁻¹, is 90% as strong as the strongest, so a small error could make them change places.", "The Born charges, as means over directions and each element's atoms, are 4.11 for Dy, 2.44 for Zn, 3.42 for Te, 3.82 for S and −1.80 for O. A line's dipole needn't follow from the mean Born charges, since their principal values run from 2.41 to 4.04 for Te and from −3.49 to −0.92 for O."]}, "run_times": {"this_property": ["Our DFT code, r²SCAN DFPT Γ-point phonons, permittivity and Born charges with their ground state (21 atoms, 45 k-points): 15 min on 16 vCPUs (AMD EPYC)."]}}